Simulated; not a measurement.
{"formula": "C6O2F4", "space_group": "P2_1/c", "property": "spin–orbit splittings at the band edges", "method": {"name": "r²SCAN with spin–orbit coupling", "program": "dft", "known_error": "In our tests on 11 semiconductors with no atom heavier than tellurium, r²SCAN's split-off energies were typically 5% under the measured ones (in Carrier and Wei, arXiv:cond-mat/0403409), while its gaps are usually too narrow, and its spin splittings have had only one test against measurement (Sakano et al., arXiv:1205.3005)."}, "notes": ["The bands, and so the gap, were made self-consistent with spin–orbit coupling, with no atom moved.", "The crystal has an inversion, which with time reversal keeps every level twofold, so no band's spins are split.", "Coordinates of k are in the reciprocal axes of the conventional cell."], "caution": "The crystal's structure or ground state is in some doubt; see the notes after the results.", "values": {"r²SCAN_gap_without_the_coupling_eV": 1.79, "r²SCAN_gap_with_the_coupling_eV": 1.79, "valence_top_at": "near k = (0.48, 0.35, −0.02)", "conduction_bottom_at": "zone-boundary point k = (0.5, 0.5, −0.5)", "valence_spin_splitting_meV": 0, "valence_spin_splitting_coefficient_α_eV_Å": 0, "conduction_spin_splitting_meV": 0, "conduction_spin_splitting_coefficient_α_eV_Å": 0}, "structure": {"cell": {"a": 6.542, "b": 5.161, "c": 8.63, "beta": 109.07}, "sites": [["C", "4e", 0.0569, 0.2234, 0.1048], ["C", "4e", 0.1696, 0.6681, 0.494], ["C", "4e", 0.2228, 0.0386, 0.0931], ["O", "4e", 0.1041, 0.0833, 0.6901], ["F", "4e", 0.3139, 0.6664, 0.9768], ["F", "4e", 0.4237, 0.0916, 0.1819]], "relaxed_in": "r²SCAN+rVV10", "starting_structure": "a measured one from the Crystallography Open Database"}, "ground_state": {"method": "r²SCAN+rVV10", "program": "dft", "energy_above_hull_meV_per_atom": 407, "magnetic_order": "none"}, "notes_on_the_results": {"notes": ["Without the coupling, neither edge is a threefold level that lies clear of the other bands, so no split-off energy is given.", "The remaining notes are on the crystal's structure and ground state.", "Its volume ends 6% smaller than in the measured structure from which it began. The calculation leaves out thermal and zero-point expansion.", "In our tests on crystals of molecules, so narrow a gap in r²SCAN+rVV10 was typically 25 to 40% narrower than HSE06's, which may itself be too narrow."]}, "run_times": {"this_property": ["r²SCAN single point, 2 runs (24 atoms): 11 s (36 k-points) and 36 s (144 k-points) on 4 vCPUs (Intel Xeon).", "r²SCAN single point with band energies (24 atoms, 36 k-points, bands at 100 k-points): 23 s on 4 vCPUs (Intel Xeon 6975P-C).", "r²SCAN single point with band energies, 2 runs (24 atoms, 36 k-points): 4 s (bands at 32 k-points) and 5 s (bands at 25 k-points) on 16 vCPUs (AMD EPYC).", "r²SCAN+SOC single point with band energies (24 atoms, 36 k-points, with a search for the band edges over many further k-points): 25 s on 16 vCPUs (Intel Xeon).", "Together these used 14 vCPU-minutes."]}}